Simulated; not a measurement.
{"formula": "CaGe2O5", "space_group": "C2/c", "property": "point defect", "of": {"defect": "Al on Ge's site", "site": ["Ge", "4a", 0, 0, 0]}, "method": {"name": "r²SCAN supercell at one k-point, searched from several starting structures in PBEsol, relaxed in VASP, given its energies by single points in our DFT code, corrected for its size, and set against HSE06's band edges", "program": "VASP 6.6.1 for the supercells' structures, with our DFT code for their energies, our DFT code for the band edges and the permittivity, and pydefect 0.10.1 for the correction", "known_error": "Twenty-four acceptors' levels were 0.26 eV from measured ones on average, and mostly too deep, and localised holes were up to 0.8 eV too deep; formation energies were 0.5 eV off for Schottky and Frenkel pairs, nearly all in halides, and a like calculation of neutral oxygen vacancies was 0.8 eV off. All those tests but the oxygen vacancies' had VASP's energies for the supercells, and not our DFT code's. The cells weren't relaxed again in our DFT code, which would usually change the energies only slightly. A capture's relaxation and emission peak are more sensitive to that."}, "notes": ["The remaining notes are on the crystal's structure and ground state.", "A measured crystal that otherwise matches it is reported with a distortion to a lower symmetry, which the calculated one lacks.", "The gap in r²SCAN is typically 20 to 30% too narrow, by our tests."], "caution": "Some of these results are doubtful; see the notes after them.", "values": {"host_band_gap_eV": 4.63, "stable_charges": [0, -1], "further_charges_may_be_stable": true, "transition_levels": [{"charges": "0/-1", "above_valence_band_eV": 1.68, "below_conduction_band_eV": 2.95, "kind": "hole localised at the defect"}], "formation_energy_with_fermi_level_at_valence_band_top_eV": {"+1": null, "0": 1.45, "-1": 3.13}, "formation_energy_with_fermi_level_in_mid_gap_eV": 0.82, "growth_for_these_energies": {"favours_the_defect": "most", "chemical_potentials_from_elements_at_0_K_eV": {"Al": -6.95, "Ge": -3.25}, "in_equilibrium_with": ["O₂ gas at 1000 K and 1 bar", "solid GeO₂ from the Materials Project", "solid Ca₃Al₂Ge₃O₁₂ from the Materials Project"]}, "unpaired_electrons": {"0": 1, "-1": 0}, "capture_of_a_carrier": {"charge_before": 0, "captures": "electron", "zero_phonon_line_eV": 2.95, "relaxation_energy_eV": 1.22, "mean_phonon_energy_meV": 62, "huang_rhys_factor": 19.6, "classical_barrier_to_nonradiative_capture_eV": 0.62, "emission_peak_if_radiative_eV": 1.73, "emission_width_at_300_K_eV": 0.71}}, "structure": {"cell": {"a": 6.558, "b": 8.786, "c": 6.887, "beta": 113.21}, "sites": [["Ca", "4e", 0, 0.3291, 0.25], ["Ge", "4a", 0, 0, 0], ["Ge", "4e", 0, 0.685, 0.25], ["O", "4e", 0, 0.0689, 0.25], ["O", "8f", 0.1055, 0.202, 0.6017], ["O", "8f", 0.1934, 0.44, 0.9267]], "relaxed_in": "r²SCAN", "starting_structure": "a calculated one from the Materials Project"}, "ground_state": {"method": "r²SCAN", "program": "our DFT code", "energy_above_hull_meV_per_atom": 0, "magnetic_order": "none"}, "notes_on_the_results": {"notes": ["Charges from +3 to −1 were calculated, in a supercell of 80 atoms whose images lie 9.8 Å apart. There, at one mean-value k-point, away from Γ, VASP relaxed 16 defect structures with PBEsol, and then, with r²SCAN, the best at each charge that the defect held. A relaxation stops, often at its first step in the second functional, once it is predicted to gain under 4 meV more in the first or 8 meV in the second, and that gain is counted. One that runs out of steps may have up to 50 meV left. The size correction (after Kumagai and Oba) uses a static permittivity of 10.7 to 12.2 by axis. Of two sites it is on the one that is lowest at a charge of −1, by 0.07 eV in PBEsol. Its other charges were started only there, and on another site its levels may differ.", "Aligned by the mean electrostatic potential, HSE06's valence-band top lies 0.84 eV below r²SCAN's, and its conduction-band bottom 0.33 eV above r²SCAN's, whose gap is 3.46 eV with the supercell's settings. Unless it is said below, a deep level stays put while those edges move, so its depth changes by that edge's shift.", "The formation energies and levels are from single points in our DFT code with r²SCAN, at the same k-point, on the structures that VASP relaxed: the perfect cell's and the defect's at charges of +2, +1, 0 and −1, and also as the trapped hole distorts it. The elements' energies are our DFT code's too, as the chemical potentials are. The structures, the spins, the orbitals that decide which states count and the relaxation that follows a capture are VASP's. So are r²SCAN's own gap and band edges above, and the energy by which the perfect crystal traps a carrier, which therefore compares only roughly with the energies here.", "At the level (0/−1) the hole is localised on a single O (one with 1 Al, 1 Ca and 1 Ge neighbours). Its energy is taken from the orbital that it empties, in the distorted cell with that orbital filled, since r²SCAN would spread it out, and moves with the valence-band top from r²SCAN to HSE06. It isn't known whether the defect can turn positive, since no starting structure put a second hole into the first one's distortion.", "At a charge of −1, it has 6 O at 1.82 to 1.95 Å, where Ge had 6 O at 1.82 to 1.94 Å. At a charge of 0 the defect has the localised hole. 78% of its orbital is on one O, with 6% on another O nearby. The first O's bond to Ge, of 1.79 Å, lengthens by 0.10 Å, its bond to Al, of 1.82 Å, lengthens by 0.08 Å, and its bond to Ca, of 2.25 Å, lengthens by 0.14 Å. Farther out, two O at 2.76 Å move most, by 0.18 Å inwards.", "At a charge of +1 it or the atoms near it can rearrange, but the best such structure that was found didn't come out stable: it has 6 O at 1.72 to 2.12 Å, where Ge had 6 O at 1.82 to 1.94 Å, and lies 0.3 Å off the site, and one O atom has moved 1.1 Å off its site, and two O have formed a bond of 1.50 Å.", "At a charge of 0 the defect can capture an electron from the conduction-band bottom, which frees 2.95 eV. The atoms then move, by 2.2 amu^½ Å in mass-weighted distance, and give 1.22 eV to phonons, so the emission peaks at 1.73 eV. Of that relaxation, 0.38 eV is the correction for the cell's size, mostly for the ions' polarisation beyond it. The motion and its forces are only those within the cell. By the forces that set off that motion, the phonons' mean energy is 62 meV, and so the Huang–Rhys factor is 20. That makes the band 0.65 eV wide at half its height in the cold, and 0.71 eV at 300 K. The two states' parabolas cross 0.62 eV up, which is the classical barrier to capture without light. Any error in HSE06's gap passes into these energies. Stiff modes rule the phonons' mean energy, so the Huang–Rhys factor is a lower bound. In our tests in GaN, this method's emission peaks were 0.15 to 0.9 eV too low.", "By this method a hole also traps itself in the perfect crystal, by 0.87 eV, so no more than the rest of its depth binds it to the defect.", "O₂ is taken as no richer than at 1000 K and 1 bar, and all else is at 0 K. With the Fermi level less than 1.50 eV below the conduction-band bottom its energy is below zero, so it would form until it had pushed the Fermi level back.", "Only the nearest neighbours are listed, so longer bonds may be left out. HSE06 often makes so wide a gap too narrow, by a few tenths of an eV or, in the widest, by over 2 eV, so levels may lie further from one edge or both than is given, and one just inside the true gap may be missed. The edges' error also passes into the formation energies of charged states, and of those with a shallow or localised carrier.", "Another form of this crystal is 2 meV per atom lower, so this one may be unstable to a distortion that this supercell can't hold.", "With two or more holes, this defect may have a lower structure than the search found, since two O atoms can then bond, and not every pair was tried. So the values that this is likeliest to change aren't given, and the others are for the structures that were found."]}, "run_times": {"this_property": ["Our DFT code, r²SCAN single point (16 atoms, 48 k-points): 11 s on 4 vCPUs (Intel Xeon).", "Our DFT code, HSE06 single point with band energies (16 atoms, 30 k-points, bands at 1 k-point): 35 s on 16 vCPUs (Intel Xeon).", "Our DFT code, r²SCAN single point with band energies (16 atoms, 135 k-points, bands at 4 k-points): 22 s on 4 vCPUs (Intel Xeon).", "Our DFT code, r²SCAN DFPT Γ-point phonons, permittivity and Born charges with their ground state (16 atoms, 48 k-points, further k-points of its own for the field's response): 35 s on 16 vCPUs (AMD EPYC).", "pydefect, finite-size charge corrections, 24 runs: 2 to 7 s each on 4 vCPUs, summing to 73 s.", "Our DFT code, r²SCAN single point, 6 runs (80 atoms, 1 k-point): from 12 s to 33 s (spin-polarised, charged cell) on 4 vCPUs (Intel Xeon), summing to 2.3 min.", "Our DFT code, r²SCAN single point with band energies (16 atoms, 135 k-points, bands at 15 k-points): 13 s on 4 vCPUs (Intel Xeon).", "Its runs, timed or not, include those on the perfect crystal, and any on an element, but not those behind its hull of competing phases."]}}